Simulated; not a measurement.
{"compound": "Cr(C5H7O3)3", "formula": "C15H21CrO9", "g_per_mol": 397.3, "ligands_with_charges_guessed_from_their_bond_lengths": {"C5H7O3": "COC(=O)C=C(C)[O-], bound by 2 O in the start"}, "crystal": "This packing is hypothetical. The start is the measured structure of Al(C5H7O3)3 (at 293 K, Neelgund et al., 2009, doi:10.1107/S1600536809049812; COD 2224525), with its Al replaced by Cr. A real crystal of the compound, if there is one, may pack or join in another way, which would probably make it less volatile. As it's used here, it's in P-1 and is made of molecules, with 2 C15H21CrO9 in a primitive cell.", "method": "Plane-wave PAW DFT in VASP 6.6.1, at 520 eV, without spin–orbit coupling. rev-vdW-DF2 relaxed the crystal, with its cell and in its starting symmetry unless a mode at Γ proved clearly unstable, and the free molecule. r²SCAN-D4, r²SCAN+rVV10 and, in all but the dearest crystals, PBE0-D4 are single points on those structures. The compound is taken to stay this crystal and to evaporate whole: melting, other crystal forms, the loss of a ligand and decomposition weren't calculated, so a value doesn't show that it can be sublimed. Each molecule is in a cube that keeps it over 9 Å from its images, with a dipole correction. The crystal's k-mesh is 3×2×1 for its energies, in a primitive cell of 6.2×10.0×14.8 Å. PBE0's exact exchange is cut off at 7 Å in both phases. No larger or smaller molecule was tried in the vapour. Every method shares rev-vdW-DF2's harmonic vibrations. The crystal has no thermal expansion or disorder, which overstates the entropy of sublimation and the pressure. The gas is ideal, with one conformer and any mirror image. Above its melting point the real pressure is the liquid's, which is lower. The vibrations come from finite differences, of 0.007 Å in the gas and 0.007 Å in the crystal, in a cell of 184 atoms at one k-point, with Phonopy and no dipole–dipole correction. Imaginary modes count as real, and none as under 8 cm⁻¹. By our own approximation, each group that can turn has a weak further spring, so that its entropy tends to a free rotor's and doesn't grow without limit.", "known_errors": ["In a check against measurements, rev-vdW-DF2 met our marks for enthalpies and temperatures, but missed our mark for changes between like compounds. They're mostly halides, carbonyls, cyclopentadienyls and β-diketonates, with no amide or alkoxide. Some vibrations, single points and gases' shapes were redone after its first scores.", "On 69 measured crystals the enthalpy's mean error was 13% in rev-vdW-DF2, 13% in r²SCAN-D4, 19% in r²SCAN+rVV10 and 11% in PBE0-D4, with biases of +8%, +3%, +17% and +3%. Part of that is the measurements', as two of one compound differ by 13% on average, in the 39 that have several. In rev-vdW-DF2 the change between 92 like pairs was off by 14 kJ/mol (81% of its mean size), with the right sign in 40 of the 53 changes of 10 kJ/mol or more.", "On 29, the kelvins at which a measured pressure is reached were off by 8%, 12%, 8% and 12%, in that order of methods, and the pressures by a mean 1.0, 1.6, 1.0 and 1.7 powers of ten. For the 16 metal-organics, hypothetical packings included, log10 of the calculated pressure over the measured one averaged +1.2, +1.9, +0.1 and +2.4, and 9 M(acac)3's entropies of sublimation were 12 to 20% too high, which r²SCAN+rVV10's high enthalpies offset.", "Hypothetical packings were off by 24% in 25 enthalpies and 15% in 6 temperatures, in rev-vdW-DF2. The worst temperature, ZrBr4's, was off by -44%.", "A second DFT program, our DFT code, repeated 44 early crystals' static energies on the same structures. It differed by a mean 1.5% in r²SCAN+rVV10, but was always lower in rev-vdW-DF2: by 4 to 7% for compounds with carbon, and by up to 18% for halides.", "In small crystals, 680 eV (six tested) or finer grids (five) moved the static energies by 0.6% at most. Another 3 Å on the least vacuum and the mesh's least repeat (eleven) moved them by up to 0.3%, or 2% in SbI3. A larger cell for the vibrations moved six crystals' entropies by up to 1.6%, and their lowest optical modes by up to 7%, but in 39 whose first cell had forces of over 0.04 eV/Å it moved the entropy by up to 6%, and in 17 of those a low mode by 10 to 58%. ", "For a random 30 early molecules of over 35 atoms, a longer search of the gas's shapes, from another seed, gained at most 0.6 kJ/mol (0.3% of the static energy). "], "spin": {"net_unpaired_electrons": "3", "about": "The lowest that was found in r²SCAN, for the molecule relaxed in each of its lower spins. It's held in both phases, with the crystal's molecules parallel.", "others_in_kJ_per_mol_above_it": {"1": 109}}, "sublimation": [{"change": "Cr(C5H7O3)3, crystal → Cr(C5H7O3)3, gas", "static_energy_kJ_per_mol": {"rev-vdW-DF2": 143.4, "r²SCAN-D4": 134.7, "r²SCAN+rVV10": 150.7, "PBE0-D4": 131.3, "range": "19.4 kJ/mol, 14% of their mean size"}, "enthalpy_at_298_K_kJ_per_mol": {"rev-vdW-DF2": 138.4, "r²SCAN-D4": 129.7, "r²SCAN+rVV10": 145.7, "PBE0-D4": 126.3, "range": "19.4 kJ/mol, 14% of their mean size"}, "entropy_at_298_K_and_1_bar_J_per_mol_K": 285, "zero_point_change_kJ_per_mol": -5.8}], "vapour_pressure_over_the_crystal": {"°C": [25, 75, 125, 175], "log10_Pa": {"r²SCAN-D4": [-2.8, 0.4, 2.9, 4.7], "r²SCAN+rVV10": [-5.6, -2.0, 0.8, 2.9], "PBE0-D4": [-2.2, 1.0, 3.3, 5.1]}, "K_at_which_it_is_133_Pa_(1_Torr)": {"rev-vdW-DF2": 408, "r²SCAN-D4": 381, "r²SCAN+rVV10": 429, "PBE0-D4": 371, "range": "58 K, 15% of their mean size"}}, "parts_of_the_first_static_energy_kJ_per_mol": {"parting_the_rigid_molecules_in_rev-vdW-DF2": 151.3, "their_relaxing_in_the_gas_in_rev-vdW-DF2": -7.9, "the_D4_term_of_r²SCAN-D4": 80.1, "the_D4_term_of_PBE0-D4": 133.2}, "in_rev-vdW-DF2": {"mean_bonds_Å": {"relaxed_crystal": {"Cr–O": 1.962}, "gas": {"Cr–O": 1.961}}, "crystal": {"density_g_per_cm3": 1.461, "short_contacts_between_molecules_Å": {"O···H": 2.36, "H···H": 2.22, "C···H": 2.86, "Cr···C": 4.38}, "lowest_optical_modes_at_Γ_cm-1": "26 34 37 42 45 54 56 60 62 67 71 74", "space_group": "P-1", "hall_symbol": "-P 1", "cell_Å_and_degrees": [6.192, 10.038, 14.762, 90.837, 92.736, 99.793], "fractional_sites": "Cr 0.6175 0.3517 0.2586; O 0.0727 0.7054 0.2906; O 0.7970 0.0572 0.4247; O 0.9143 0.1927 0.0476; O 0.8564 0.5020 0.2977; O 0.7689 0.2214 0.3247; O 0.7882 0.3214 0.1523; O 0.4705 0.4749 0.1879; O 0.4573 0.3806 0.3650; O 0.3894 0.2000 0.2216; C 0.8874 0.6193 0.2645; C 0.6977 0.1597 0.3948; C 0.7632 0.2101 0.1076; C 0.7461 0.6725 0.2017; C 0.5254 0.1880 0.4474; C 0.5875 0.1004 0.1117; C 0.5479 0.5985 0.1673; C 0.4195 0.2977 0.4315; C 0.4085 0.1029 0.1651; C 0.2282 0.6523 0.3510; C 0.9590 0.0162 0.3670; C 0.0999 0.3016 0.0424; C 0.4047 0.6602 0.1005; C 0.2510 0.3302 0.4946; C 0.2191 0.9870 0.1600; H 0.7978 0.7757 0.1797; H 0.4795 0.1227 0.5041; H 0.5901 0.0131 0.0673; H 0.3766 0.7297 0.3533; H 0.2617 0.5554 0.3248; H 0.1641 0.6394 0.4191; H 0.8743 0.9613 0.3068; H 0.0435 0.9494 0.4086; H 0.0753 0.1039 0.3457; H 0.2181 0.2585 0.0031; H 0.1702 0.3347 0.1102; H 0.0485 0.3872 0.0062; H 0.2381 0.6515 0.1254; H 0.3909 0.6038 0.0350; H 0.4694 0.7671 0.0890; H 0.1065 0.3513 0.4543; H 0.3185 0.4224 0.5354; H 0.2016 0.2474 0.5412; H 0.2332 0.9199 0.2179; H 0.2117 0.9269 0.0969; H 0.0649 0.0266 0.1652"}, "gas": {"Cr(C5H7O3)3": {"search": "The learned potential OrbMol-v2 relaxed 32 shaken starts, with any groups turned, and no other isomer tried. DFT relaxed the shape that it has in the crystal's start, and the potential's lowest. They ended within 0.3 kJ/mol. It was then relaxed again from a more symmetric shape nearby, which gained under 0.3 kJ/mol, if anything. They tied, so the one with more exact symmetry is kept, or else the lower.", "ligand_atoms_at_bonding_distance": "Cr has 6 O", "dipole_D_in_r²SCAN": 2.29, "symmetry_within_0.3_Å": {"symmetry_number": 3, "is_chiral": true}, "lowest_modes_cm-1": "13 13 28 38 39 39 86 86 86 113 113 114", "structure_Å": "Cr 0.099 -0.119 0.298; O -3.445 2.047 0.213; O 2.679 2.501 -1.634; O -0.599 -2.906 -2.702; O -1.399 1.144 -0.026; O 1.201 0.942 -0.967; O -0.542 -1.196 -1.241; O -1.000 -1.193 1.478; O 0.670 0.978 1.790; O 1.600 -1.313 0.570; C -2.544 1.080 0.518; C 1.966 1.904 -0.647; C -0.013 -2.273 -1.656; C -3.007 0.100 1.422; C 2.167 2.442 0.642; C 1.142 -2.906 -1.149; C -2.220 -0.968 1.845; C 1.517 1.957 1.773; C 1.875 -2.398 -0.080; C -2.993 3.069 -0.699; C 2.502 1.961 -2.960; C -1.790 -2.286 -3.230; C -2.777 -1.980 2.810; C 1.776 2.580 3.119; C 3.100 -3.123 0.409; H -4.024 0.201 1.793; H 2.865 3.271 0.735; H 1.457 -3.831 -1.628; H -3.845 3.748 -0.811; H -2.716 2.629 -1.667; H -2.124 3.600 -0.285; H 2.795 0.902 -2.988; H 3.155 2.561 -3.602; H 1.454 2.052 -3.278; H -2.112 -2.939 -4.048; H -1.568 -1.277 -3.603; H -2.568 -2.221 -2.456; H -2.716 -2.984 2.362; H -3.818 -1.765 3.085; H -2.155 -1.995 3.719; H 0.825 2.934 3.546; H 2.484 3.415 3.061; H 2.170 1.812 3.803; H 3.968 -2.447 0.363; H 3.310 -4.027 -0.176; H 2.961 -3.396 1.467"}}}, "doubts": ["Some of these results are doubtful; see the notes after them."], "notes_on_the_results": {"doubts": ["Free Cr(C5H7O3)3 has 2 modes under 15 cm⁻¹ in size. Unless it's only a group's turning, such a mode swings too far in the harmonic model, and each may overstate the pressure two to four times."]}, "run_times": ["r²SCAN single point on a molecule, to choose its spin, in VASP, 5 runs (46 atoms): 164 to 330 s each on 16 vCPUs (AMD EPYC, Intel Xeon).", "rev-vdW-DF2 relaxation of a molecule in VASP, 4 runs (46 atoms): 2,224 to 3,809 s each on 16 vCPUs (AMD EPYC, Intel Xeon).", "rev-vdW-DF2 relaxation of a crystal and its cell in VASP (92 atoms): 3,061 s on 16 vCPUs (AMD EPYC).", "rev-vdW-DF2 force constants of a crystal by finite differences in VASP, 10 runs (184 atoms): 4,561 to 6,282 s each on 16 vCPUs (AMD EPYC, Intel Xeon).", "phonons and free energies from the force constants, in Phonopy (92 atoms): 3 s on 4 vCPUs (Intel Xeon).", "single points on a crystal, up to r²SCAN+rVV10, in VASP (92 atoms): 1,212 s on 16 vCPUs (AMD EPYC).", "single points on a crystal, up to PBE0, in VASP (92 atoms): 4,581 s on 32 vCPUs (Intel Xeon).", "rev-vdW-DF2 single point on a molecule in its crystal's shape, in VASP (46 atoms): 976 s on 16 vCPUs (AMD EPYC).", "a search of a molecule's shapes, with the learned potential OrbMol-v2 (46 atoms): 103 s on 8 vCPUs (Intel Xeon).", "rev-vdW-DF2 force constants of a molecule by finite differences in VASP, 3 runs (46 atoms): 3,033 to 4,327 s each on 16 vCPUs (AMD EPYC).", "single points on a molecule, up to r²SCAN+rVV10, in VASP (46 atoms): 3,898 s on 16 vCPUs (AMD EPYC).", "single points on a molecule, up to PBE0, in VASP (46 atoms): 1,616 s on 16 vCPUs (AMD EPYC)."]}